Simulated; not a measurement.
{"formula": "Li3P", "space_group": "P6_3/mmc", "property": "relaxed structure and formation energy", "method": {"name": "r²SCAN", "program": "dft", "known_error": "On compounds other than oxides and halides in our tests, it missed measured formation enthalpies by 0.06 eV per atom and volumes by 1.6% on average. Its competing phases and elements may have used one too. Put on one zero, their energies agreed within 0.13 meV per atom in nine of ten, but about one magnetic run in fifty ended in another state."}, "notes": ["A learned potential took the relaxation's first steps, and DFT finished it. No distortion of lower symmetry was looked for, except any that an order of spins or orbitals brings, so the crystal may be unstable against one.", "The hull is built from a list of measured and predicted phases of these elements, in the same method. Most of those were relaxed by a learned potential and then loosely by DFT, which in a few left the potential's cell as it was.", "A label such as Li1 counts that element's sites, in the structure's order.", "The formation energy is relative to bcc Li and black P (measured enthalpies usually start from red P or else from white P, which lies higher)."], "values": {"formation_energy_eV_per_atom": -0.799, "energy_above_hull_meV_per_atom": 0, "cohesive_energy_eV_per_atom": 2.83, "band_gap_eV": 1.1, "gap_is_direct": false, "least_direct_gap_eV": 2.53, "density_g_per_cm3": 1.47, "volume_Å3_per_atom": 14.63, "magnetic_order": "none", "dimensions_of_bonding": 3, "is_polar": false, "nearest_neighbours_Å": {"Li–P": 2.44, "Li–Li": 2.5}, "neighbours": {"Li1": "3 P at 2.44 Å and 6 Li at 2.74 Å", "Li2": "7 Li (1 at 2.50, 3 at 2.74 and 3 at 2.75 Å) and 4 P (1 at 2.53 and 3 at 2.74 Å) [LiP₄ tetrahedron, angles 101 to 117°]", "P": "11 Li (3 at 2.44, 2 at 2.53 and 6 at 2.74 Å)"}, "lowest_mixture_of_other_formulas": [{"formula": "Li27P10", "space_group": "C2/m", "share_of_atoms": 0.712, "formation_energy_eV_per_atom": -0.727, "structure_is_by_analogy": true}, {"formula": "Li4P", "space_group": "C2/m", "share_of_atoms": 0.288, "formation_energy_eV_per_atom": -0.581, "structure_is_from": "OQMD"}], "energy_above_that_mixture_meV_per_atom": -114}, "measured": ["Measured at 167 K: a = 4.229 Å and c = 7.557 Å (Dong and DiSalvo, Acta Crystallographica E, 2007; COD 2212780). The relaxed volume is the same. In the measured cell, the relaxed fractional coordinates put every atom within 0.01 Å of its measured place.", "The measured isotropic chemical shift of its P atoms is −275 ppm, relative to 85% H₃PO₄, at room temperature, by magic-angle-spinning NMR, on a powder (Szczuka et al., Journal of the American Chemical Society, 2022).", "Measured: density 1.44 g/cm³ (hexagonal, calculated from X-ray cell).", "Measured: density 1.43 g/cm³ (hexagonal).", "Measured: volume 14.63 Å³/atom (167 K, diffraction)."], "structure": {"cell": {"a": 4.229, "c": 7.557}, "sites": [["Li", "2b", 0, 0, 0.25], ["Li", "4f", "1/3", "2/3", 0.5843], ["P", "2c", "1/3", "2/3", 0.25]], "relaxed_in": "r²SCAN", "before_relaxation": {"source": "a measured one from the Crystallography Open Database", "space_group": "P6_3/mmc", "cell": {"a": 4.229, "c": 7.557}, "sites": [["Li", "2b", 0, 0, 0.25], ["Li", "4f", "1/3", "2/3", 0.5839], ["P", "2c", "1/3", "2/3", 0.25]]}}, "notes_on_the_results": {"notes": ["Through its 3 P, Li1 shares edges with 6 Li, and corners with 18 Li (Li–P–Li 90 to 153°). Through its 4 P, Li2 shares a face with 1 Li, edges with 6 Li, and corners with 25 Li (Li–P–Li 90 to 180°).", "Learned potentials relaxed some other structures of this formula and put them higher, and DFT didn't calculate them, so one may still be lower. The nearest are in space groups Fm-3m and P6_3/mcm, and are estimated to lie about 35 and 55 meV per atom higher.", "The relaxed crystal is itself among the listed phases, one from the Materials Project, and the Materials Project or the COD lists a sample in its space group.", "No moments survive from a start with parallel spins.", "The band gap is indirect, from Γ to K. The least direct gap lies at a point near k = (0.3, 0.3, 0). Here k is in the reciprocal axes of the conventional cell.", "At its size, the gap in r²SCAN is typically 20 to 40% too narrow, by our tests, and can be under half the real one."]}, "run_times": {"relaxation_and_ground_state": ["r²SCAN single point, 2 runs (8 atoms): 4 s (81 k-points, spin-polarised) and 4 s (405 k-points) on 4 vCPUs (AMD EPYC).", "r²SCAN relaxation (8 atoms, 81 k-points, 6 steps): 5 s on 4 vCPUs (AMD EPYC).", "r²SCAN single point with band energies, 2 runs (8 atoms, 108 k-points): 4 s (bands at 13 k-points) and 6 s (bands at 65 k-points) on 4 vCPUs (AMD EPYC).", "Together these used 92 vCPU-seconds."]}}